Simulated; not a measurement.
{"formula": "SrBe2N2", "space_group": "I4/mcm", "property": "point defect", "of": {"defect": "Mn on Be's site"}, "method": {"name": "r²SCAN supercell at one k-point, searched from several starting structures in PBEsol, corrected for its size, and set against HSE06's band edges", "program": "VASP 6.6.1, with our DFT code for the band edges and the permittivity, and pydefect 0.10.1 for the correction", "known_error": "Twenty-nine levels of Ti to Cu, nearly all in tetrahedral semiconductors, were 0.2 eV from measured ones on average, but both in gaps of over 3.5 eV were 0.8 too high; formation energies were 0.5 eV off for Schottky and Frenkel pairs, nearly all in halides, and a like calculation of neutral oxygen vacancies was 0.8 eV off."}, "notes": ["Charges from +3 to −1 were calculated, in a supercell of 80 atoms whose images lie 10.9 Å apart. There, at one mean-value k-point, away from Γ, VASP relaxed 27 defect structures with PBEsol, and then, with r²SCAN, the best at each charge that the defect held. A relaxation stops, often at its first step in the second functional, once it is predicted to gain under 4 meV more in the first or 8 meV in the second, and that gain is counted. One that runs out of steps may have up to 50 meV left. The size correction (after Kumagai and Oba) uses a static permittivity of 10.3 to 15.2 by axis.", "The remaining notes are on the crystal's structure and ground state.", "The gap in r²SCAN is typically 20 to 30% too narrow, by our tests."], "caution": "Some of these results are doubtful; see the notes after them.", "structure": {"cell": {"a": 5.598, "c": 7.564}, "sites": [["Sr", "4a", 0, 0, 0.25], ["Be", "8h", 0.127, 0.627, 0], ["N", "8h", 0.3321, 0.8321, 0]], "relaxed_in": "r²SCAN", "starting_structure": "a measured one from the Crystallography Open Database"}, "values": {"host_band_gap_eV": 3.06, "stable_charges": [2, 1, 0], "further_charges_may_be_stable": true, "transition_levels": [{"charges": "+2/+1", "above_valence_band_eV": 0.85, "below_conduction_band_eV": 2.22}, {"charges": "+1/0", "above_valence_band_eV": 1.98, "below_conduction_band_eV": 1.09}], "formation_energy_with_fermi_level_at_valence_band_top_eV": {"+3": -0.5, "+2": -0.87, "+1": -0.02, "0": 1.96, "-1": 5.04}, "formation_energy_with_fermi_level_in_mid_gap_eV": 1.51, "growth_for_these_energies": {"favours_the_defect": "most", "chemical_potentials_from_elements_at_0_K_eV": {"Mn": -0.04, "Be": -1.33}, "in_equilibrium_with": ["solid Mn₃N₂ from the Materials Project", "solid Mn₄N from the Materials Project", "solid Sr₃MnN₃ from the Materials Project"]}, "unpaired_electrons": {"+2": null, "+1": null, "0": 3}, "capture_of_a_carrier": {"charge_before": 0, "captures": "hole", "zero_phonon_line_eV": 1.98, "relaxation_energy_eV": null, "mean_phonon_energy_meV": null, "huang_rhys_factor": null, "classical_barrier_to_nonradiative_capture_eV": null, "emission_peak_if_radiative_eV": null, "emission_width_at_300_K_eV": null}}, "ground_state": {"method": "r²SCAN", "program": "our DFT code", "energy_above_hull_meV_per_atom": 0, "magnetic_order": "none"}, "notes_on_the_results": {"notes": ["Aligned by the mean electrostatic potential, HSE06's valence-band top lies 0.67 eV below r²SCAN's, and its conduction-band bottom 0.07 eV above r²SCAN's, whose gap is 2.33 eV with the supercell's settings. Unless it is said below, a deep level stays put while those edges move, so its depth changes by that edge's shift.", "No negative state was found to be stable in the gap (though the crossing (0/−1) lies only 0.02 eV inside the conduction band).", "At a charge of +2, with three unpaired electrons and 91% of the atoms' spin on one Mn, it has 3 N at 1.73 to 1.76 Å, where Be had 3 N at 1.62 to 1.67 Å. At a charge of +1, with two unpaired electrons and 93% of the atoms' spin on one Mn, it has 3 N at 1.76 Å and 1 Be at 2.13 Å, where Be had 3 N at 1.62 to 1.67 Å and 1 Be at 2.01 Å. At a charge of 0, with three unpaired electrons and 91% of the atoms' spin on one Mn, it has 3 N at 1.79 to 1.85 Å and 1 Be at 2.17 Å, where Be had 3 N at 1.62 to 1.67 Å and 1 Be at 2.01 Å.", "At a charge of 0 the defect can capture a hole from the valence-band top, which frees 1.98 eV. The energy that the atoms then give to phonons is too sensitive to the small forces that were left on the initial structure, so it isn't given, and nor is what follows from it. Any error in HSE06's gap passes into these energies. Transitions within Mn's own d or f shells weren't calculated.", "Where Mn has a partly filled d or f shell, its levels are less sure, since r²SCAN misplaces such a shell. The spin isn't settled, since with one unpaired electron the charge of +2 lies only about 0.06 eV higher than with three; and with four unpaired electrons the charge of +1 lies only about 0.14 eV higher than with two. At a charge of +3 a state with two unpaired electrons lay lowest in PBEsol, but had some of its charge in a band. So the one that was kept, with no unpaired electrons, may be an excited state, and that charge more stable than it seems.", "N₂ is taken as no richer than at 1000 K and 1 bar, and all else is at 0 K. Elemental Mn is taken as antiferromagnetic, body-centred cubic δ-Mn. That came out below α-Mn, the real form at room temperature, in the collinear magnetic orders that we calculated. With the Fermi level less than 0.43 eV above the valence-band top its energy is below zero, so it would form until it had pushed the Fermi level back.", "The size correction reaches 1.8 eV, so the energy at a charge of +3 is less sure. Only the nearest neighbours are listed, so longer bonds may be left out. HSE06 often makes so wide a gap too narrow, by a few tenths of an eV or, in the widest, by over 2 eV, so levels may lie further from one edge or both than is given, and one just inside the true gap may be missed. The edges' error also passes into the formation energies of charged states, and of those with a shallow or localised carrier."]}, "run_times": {"this_property": ["Our DFT code, r²SCAN single point (10 atoms, 75 k-points): 5 s on 4 vCPUs (Intel Xeon 6975P-C).", "Our DFT code, HSE06 single point with band energies (10 atoms, 75 k-points, bands at 6 k-points): 44 s on 16 vCPUs (AMD EPYC).", "Our DFT code, r²SCAN single point with band energies (10 atoms, 6×6×6 k-mesh, bands at 4 k-points): 7 s on 4 vCPUs (Intel Xeon 6975P-C).", "Our DFT code, r²SCAN DFPT Γ-point phonons, permittivity and Born charges with their ground state (10 atoms, 5×5×5 k-mesh, further k-points of its own for the field's response): 14 s on 16 vCPUs (AMD EPYC).", "pydefect, finite-size charge corrections, 32 runs: 2 to 6 s each on 4 vCPUs, summing to 89 s.", "Its runs, timed or not, include those on the perfect crystal, and any on an element, but not those behind its hull of competing phases."]}}